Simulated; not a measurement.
{"formula": "Ni4Ir2GaSi", "space_group": "P-4m2", "property": "plasma frequency and Fermi velocity", "method": {"name": "r²SCAN", "program": "The DFT code and BoltzTraP2 26.3.1", "known_error": "In our tests on 28 metals, its plasma frequencies missed the measured ones by 13% in the median and were mostly too high, most of all in the magnets Fe and FeSn, at 1.7 and 2.6 times the measured."}, "notes": ["BoltzTraP2 interpolated the bands from 9100 irreducible k-points. The sums over the Fermi surface are at 300 K, without spin–orbit coupling. The plasma frequency is Drude's, unscreened. All electrons are taken to have one mean free path λ, which isn't calculated. Correlations that make electrons heavier are left out.", "These are the figures of the magnetic order that is given, and can change much with that order.", "The remaining notes are on the crystal's structure and ground state.", "r²SCAN can give a metal moments that are too large, or that the real one lacks, and can choose the wrong order."], "caution": "The crystal's structure or ground state is in some doubt; see the notes after the results.", "structure": {"cell": {"a": 3.778, "c": 6.749}, "sites": [["Ni", "1a", 0, 0, 0], ["Ni", "1c", 0.5, 0.5, 0.5], ["Ni", "2g", 0, 0.5, 0.2603], ["Ir", "2g", 0, 0.5, 0.736], ["Ga", "1b", 0.5, 0.5, 0], ["Si", "1d", 0, 0, 0.5]], "relaxed_in": "r²SCAN", "starting_structure": "a calculated one from the Open Quantum Materials Database"}, "values": {"plasma_frequency_eV": 4.38, "rms_fermi_velocity_1e5_m_per_s": 3.16, "resistivity_times_mean_free_path_1e-16_ohm_m2": 11.7, "lowest_plasma_frequency_eV": 3.86, "highest_plasma_frequency_eV": 5.26, "resistivity_times_mean_free_path_along_best_axis_1e-16_ohm_m2": 9.33, "resistivity_times_mean_free_path_along_worst_axis_1e-16_ohm_m2": 13.5, "spin_polarisation_of_current_percent": 66}, "ground_state": {"method": "r²SCAN", "program": "dft", "energy_above_hull_meV_per_atom": 45, "magnetic_order": "ferromagnetic"}, "notes_on_the_results": {"notes": ["The plasma frequency is 3.86 eV in the ab plane and 5.26 along c, with a root mean square of 4.38.", "The resistivity times λ is 13.5 × 10⁻¹⁶ Ω m² in the ab plane and 9.33 along c, with a harmonic mean of 11.7.", "The mean plasma frequency is 3.99 eV for the majority spin and 1.81 eV for the minority spin, which add in squares. In these sums the two spins have 0.16 and 0.73 states per eV and atom, with root-mean-square velocities of 6.76 and 1.45 × 10⁵ m/s. With one relaxation time, the current's spin polarisation is 66%, in favour of the majority spin.", "The remaining notes are on the crystal's structure and ground state.", "The crystal's relaxation moved far from the starting structure."]}, "run_times": {"this_property": ["r²SCAN single point with band energies, 31 runs (8 atoms, 1,024 k-points, spin-polarised): from 17 s (bands at 84 k-points) to 81 s (bands at 606 k-points) on 16 vCPUs (AMD EPYC), summing to 20 min.", "BoltzTraP2, band interpolation and Boltzmann transport, 4 runs (8 atoms, 14 bands): from 16 s (84 irreducible k-points) to 34 s (1,274 irreducible k-points) on 4 vCPUs (AMD EPYC), summing to 92 s.", "BoltzTraP2, band interpolation and Boltzmann transport, 2 runs (8 atoms, 14 bands): 77 s (3,240 irreducible k-points) and 6.6 min (9,100 irreducible k-points) on 32 vCPUs.", "Together these used 9.8 vCPU-hours."]}}